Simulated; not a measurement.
{"formula": "Bi2ScGaO6", "space_group": "P2_1/c", "property": "Bader charges", "method": {"name": "r²SCAN, with Bader's analysis of the density", "program": "our DFT code", "known_error": "In our tests on over 100 crystals, our DFT code's and VASP's mean charges of an element differed by 0.01 e in the median, and by about 0.3 e at most, in perchlorates, where our DFT code's match a calculation with all the electrons."}, "notes": ["A Bader charge is not an oxidation state: in a salt it's usually smaller, and in an alloy it also counts how the atoms share the space.", "Our own script averages the atoms' charges, and gives any maximum of the density on a bond between two like atoms of a non-metal or metalloid to those atoms.", "The values leave out spin–orbit coupling.", "The remaining notes are on the crystal's structure and ground state.", "With spin–orbit coupling a gap in r²SCAN is usually too narrow, so it needn't be nearer the real one than the gap without."], "structure": {"cell": {"a": 5.471, "b": 5.72, "c": 9.592, "beta": 124.7}, "sites": [["Bi", "4e", 0.2405, 0.0448, 0.749], ["Sc", "2a", 0, 0, 0], ["Ga", "2d", 0.5, 0, 0.5], ["O", "4e", 0.1511, 0.1905, 0.4528], ["O", "4e", 0.2667, 0.7036, 0.4514], ["O", "4e", 0.3575, 0.0289, 0.2571]], "relaxed_in": "r²SCAN", "starting_structure": "a calculated one from the Alexandria database"}, "values": {"mean_charges_e": {"Bi": 1.94, "Sc": 2.08, "Ga": 2.0, "O": -1.33}, "mean_basin_volumes_Å3": {"Bi": 16.8, "Sc": 8.1, "Ga": 7.0, "O": 12.4}}, "ground_state": {"method": "r²SCAN", "program": "our DFT code", "energy_above_hull_meV_per_atom": 57, "magnetic_order": "none"}, "notes_on_the_results": {"notes": ["The remaining notes are on the crystal's structure and ground state.", "Without spin–orbit coupling, a wide gap in r²SCAN of an oxide of Bi is typically within about 10% of the measured edge of absorption."]}, "run_times": {"this_property": ["Our DFT code, r²SCAN single point with Bader charges (20 atoms, 150 k-points): 11 s on 16 vCPUs (AMD EPYC)."]}}